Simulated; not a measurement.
{"what": "The passage of one Ti atom through monolayer h-BN with a single B vacancy, at 6% biaxial tension.", "series": ["Metals through monolayer h-BN with a single B vacancy, at 6% biaxial tension (the metal changes)", "Ti through monolayer h-BN with a single B vacancy, under biaxial tension (the strain changes)"], "method": "Plane-wave PAW DFT in our DFT code, with a smooth cutoff about 510 eV, Gaussian smearing of 0.01 eV, a dipole correction and a search for lower electronic states at each minimum and top. Structures, and every value that names no other method, are from r²SCAN+rVV10 on Γ alone, at its own lattice constant. The values of HSE06+rVV10, rev-vdW-DF2, RPBE are single points at those structures, and not their own minima or saddles. HSE06's rVV10 has our DFT code's own fitted damping. RPBE has no dispersion. The periodic cell is neutral, with one guest, and the sheet free-standing, with no substrate, metal film or field. Energies are static, with no zero-point or thermal terms, and with collinear spin and no spin–orbit coupling.", "search": "The learned potential PET-MAD-S 1.6 proposed the structures: it dropped the atom on up to ten spots of each face (or of one, where they're alike) and put it at 16 random places in the sheet, all within 2.3 Å of the defect's middle, and relaxed 1 way through, of which 1 had its minima relaxed in DFT. The minima and tops given here were then relaxed in r²SCAN+rVV10, with every atom free and the cell fixed, the tops by a climbing elastic band. The atom was also dropped into the widest channel in r²SCAN+rVV10 itself. The path is the lowest over all those hops, which may be joined through copies by symmetry. Hops that looked far lower than the highest weren't climbed. No path was tried on which the atom stays behind in place of one of the sheet's, so a lower route may exist.", "lab_check": "The barriers are unchecked, as we found no measured one for a metal's passage through a known opening. Against related measurements, mostly on supported sheets or bulk crystals, r²SCAN+rVV10 missed two of our marks. Taking a top under the free atom's energy plus 0.3 eV as passable, it gave 4 of 5 reported outcomes (3 of them inferred with DFT's help), but not the only one that was blocked, Au at bilayer silica. For K on graphene it gave a binding 46% (0.46 eV) stronger, and a height just over 7% lower, than those on graphite, against marks of 25% and 7%. It met our marks on 6 bond lengths in graphene's holes (1.2% off on average; 4 are EXAFS fits of N-doped carbon powders) and on adatoms' sites and magnetism (5 of 6 right, but not Co's site).", "known_errors": "The search can miss a lower path or minimum. A second one, with other random starts and twice the effort, moved 5 of 58 random cases' barriers by over 0.1 eV: one down by 0.4 eV (53%), and four up by 8 to 14%. Another learned potential led DFT to a barrier over 0.1 eV lower in 2 of 27 (by 4 to 5%), and to such a deeper minimum in 1 of 28 (by 7% of its binding). Cells about twice as large moved 10 barriers by 0.05 eV on average (1.5% of their mean, but 45% of the smallest), and their binding energies by up to 7%, though the cases that depend most on the k-mesh weren't among them. In 4 cases VASP, on the same structures, differed by up to 0.02 eV in the barrier (at most 8%) and up to 0.13 eV in the binding energy (29% of that one).", "definitions": "A minimum counts if the guest has pulled none of the sheet's atoms from its place and lies within 3.1 Å of the defect's axis, or else only where no other was found. A landing is the lowest such one that an atom dropped from that side relaxed into, which can lie within the sheet, or at which the proposed paths stopped at over 0.5 Å from the middle on that side, if the way from there has the same top. A barrier is the path's top over that landing, so it leaves out the energy to get away again afterwards. The binding energy is the free atom's and the empty sheet's, less that of the deepest minimum that counts, which needn't lie on the path. A height is over the sheet's middle plane, as that lies about the atom. The solid metal is hcp Ti.", "empty_sheet": {"cell": "N36B35", "unstrained_lattice_constant_A": 2.499, "faces_are_alike": true, "widest_straight_channel_radius_to_the_nuclei_A": 1.88, "buckling_A": 0.0, "cell_moment_muB": {"r²SCAN+rVV10": 1.0, "HSE06+rVV10": 1.0, "rev-vdW-DF2": 1.0, "RPBE": 1.0}, "highest_filled_and_lowest_empty_level_from_the_upper_vacuum_eV": {"r²SCAN+rVV10": [-6.23, -4.73], "HSE06+rVV10": [-6.78, -4.36]}, "about": "This is the lowest form that was found from starts near the plain cut. One whose atoms have hopped to other sites could be lower.", "largest_move_as_the_opening_relaxed_A": 0.36}, "free_atom_moment_muB": {"r²SCAN+rVV10": 4.0, "HSE06+rVV10": 2.0, "rev-vdW-DF2": 3.47, "RPBE": 3.67}, "outcome": "In r²SCAN+rVV10 the opening holds the atom 10.8 eV more tightly than the perfect sheet does, so getting away costs more than passing.", "energies": {"barrier_from_above_eV": {"r²SCAN+rVV10": 0.22, "HSE06+rVV10": 0.16, "rev-vdW-DF2": 0.26, "RPBE": 0.32}, "binding_energy_eV": {"r²SCAN+rVV10": 12.01, "HSE06+rVV10": 12.1, "rev-vdW-DF2": 12.44, "RPBE": 11.49}, "top_over_the_free_atom_eV": {"r²SCAN+rVV10": -11.78, "HSE06+rVV10": -11.95, "rev-vdW-DF2": -12.18, "RPBE": -11.16}, "deepest_minimum_over_the_solid_metal_eV": {"r²SCAN+rVV10": -7.13}, "top_over_the_solid_metal_eV": {"r²SCAN+rVV10": -6.91}, "deepest_minimum_over_an_adatom_on_the_perfect_sheet_eV": {"r²SCAN+rVV10": -10.83, "HSE06+rVV10": -11.09, "rev-vdW-DF2": -11.2, "RPBE": -10.77}, "top_over_an_adatom_on_the_perfect_sheet_eV": {"r²SCAN+rVV10": -10.61, "HSE06+rVV10": -10.93, "rev-vdW-DF2": -10.94, "RPBE": -10.45}}, "agreement": {"barrier_from_above": "The 4 functionals span 0.16 eV (73% of r²SCAN+rVV10's value), and agree on the sign.", "binding_energy": "The 4 functionals span 0.95 eV (8% of r²SCAN+rVV10's value), and agree on the sign.", "top_over_the_free_atom": "The 4 functionals span 1.02 eV (9% of r²SCAN+rVV10's value), and agree on the sign."}, "landing_from_above": {"height_A": 0.6, "nearest_neighbours_A": {"N": [1.89, 1.89, 1.89]}, "guest_hirshfeld_moment_muB": 0.95, "guest_bader_charge_e": 1.66, "largest_move_of_a_sheet_atom_A": 0.1, "cell_moment_muB": {"r²SCAN+rVV10": 1.0, "HSE06+rVV10": 1.0, "rev-vdW-DF2": 1.0, "RPBE": 1.0}, "highest_filled_and_lowest_empty_level_from_the_upper_vacuum_eV": {"r²SCAN+rVV10": [-4.19, -2.39], "HSE06+rVV10": [-4.96, -1.75]}}, "top_of_the_path": {"height_A": -0.0, "nearest_neighbours_A": {"N": [1.87, 1.87, 1.87]}, "guest_hirshfeld_moment_muB": 0.94, "guest_bader_charge_e": 1.7, "largest_move_of_a_sheet_atom_A": 0.07, "cell_moment_muB": {"r²SCAN+rVV10": 1.0, "HSE06+rVV10": 1.0, "rev-vdW-DF2": 1.0, "RPBE": 1.0}, "highest_filled_and_lowest_empty_level_from_the_upper_vacuum_eV": {"r²SCAN+rVV10": [-4.32, -2.3], "HSE06+rVV10": [-5.09, -1.82]}, "energy_of_bending_the_sheet_alone_eV": 0.49}, "path": {"about": "From above to below, in r²SCAN+rVV10. Energies count from the landing from above, and the images' include the smearing's entropy.", "steps": [{"minimum_eV": 0.0, "height_A": 0.6, "nearest_neighbours_A": {"N": [1.89, 1.89, 1.89]}}, {"hop": "climbed", "top_eV": 0.22, "images_height_A": [0.6, 0.36, -0.0, -0.37, -0.6], "images_eV": [0.0, 0.08, 0.22, 0.08, 0.0], "images_cell_moment_muB": [1.0, 1.0, 1.0, 1.0, 1.0]}, {"minimum_eV": 0.0, "height_A": -0.6, "nearest_neighbours_A": {"N": [1.89, 1.89, 1.89]}}], "crosses_this_far_from_the_axis_A": 0.0}, "structures": {"about": "Cartesian positions in Å, from r²SCAN+rVV10, of the guest and of 24 of the sheet's atoms about its way.", "cell": [[15.896, 0.0, 0.0], [-7.948, 13.767, 0.0], [0.0, 0.0, 14.0]], "empty": ["N 1.64 -0.95 0.00", "B -1.37 2.37 0.00", "N -0.01 1.89 0.00", "N -1.35 3.90 0.00", "B 1.37 -2.38 0.00", "N 2.70 -3.12 0.00", "B 2.74 0.00 0.00", "N 4.05 -0.78 0.00", "B 1.37 2.37 0.00", "N 2.67 1.54 0.00", "B 0.00 4.64 0.00", "N 1.35 3.89 0.00", "B 4.01 -2.32 0.00", "B 3.99 2.30 0.00", "N -4.04 -0.78 0.00", "B -4.01 -2.32 0.00", "N -2.70 -3.11 0.00", "B -2.73 0.00 0.00", "N -1.63 -0.94 0.00", "B -3.99 2.31 0.00", "N -2.67 1.54 0.00", "B 0.00 -4.61 0.00", "B -1.36 -2.37 0.00", "N 0.00 -3.09 0.00"], "landing_from_above": ["Ti 0.00 0.00 0.62", "N 1.56 -0.90 0.05", "B -1.35 2.41 0.01", "N 0.00 1.80 0.05", "N -1.35 3.91 0.00", "B 1.41 -2.37 0.01", "N 2.71 -3.13 -0.01", "B 2.76 -0.04 0.01", "N 4.06 -0.78 -0.01", "B 1.35 2.41 0.01", "N 2.67 1.54 0.01", "B 0.00 4.64 0.00", "N 1.35 3.91 -0.01", "B 4.02 -2.32 -0.01", "B 3.99 2.30 0.00", "N -4.06 -0.78 -0.01", "B -4.02 -2.32 -0.01", "N -2.71 -3.13 -0.01", "B -2.76 -0.04 0.01", "N -1.56 -0.90 0.05", "B -3.99 2.30 0.01", "N -2.67 1.54 0.02", "B 0.00 -4.60 0.00", "B -1.41 -2.37 0.01", "N 0.00 -3.08 0.01"], "top_of_the_path": ["Ti 0.00 0.00 0.00", "N 1.62 -0.93 0.00", "B -1.35 2.44 0.00", "N 0.00 1.87 0.00", "N -1.36 3.93 0.00", "B 1.43 -2.39 0.00", "N 2.72 -3.14 0.00", "B 2.79 -0.04 0.00", "N 4.08 -0.78 0.00", "B 1.35 2.44 0.00", "N 2.68 1.54 0.00", "B 0.00 4.66 0.00", "N 1.36 3.93 0.00", "B 4.03 -2.33 0.00", "B 3.99 2.30 0.00", "N -4.08 -0.78 0.00", "B -4.03 -2.33 0.00", "N -2.72 -3.14 0.00", "B -2.79 -0.04 0.00", "N -1.62 -0.93 0.00", "B -3.99 2.30 0.00", "N -2.68 1.54 0.00", "B 0.00 -4.61 0.00", "B -1.43 -2.39 0.00", "N 0.00 -3.09 0.00"]}, "run_times": ["relaxation with r²SCAN+rVV10 in our DFT code (2 atoms): 4 s on 8 vCPUs (AMD EPYC).", "starting structures, relaxed by the learned potential PET-MAD-S 1.6 (71 atoms): 71 s on 4 vCPUs (AMD EPYC).", "r²SCAN+rVV10 relaxations in our DFT code, with searches for lower electronic states, 17 runs (71 to 72 atoms): 84 to 244 s each on 16 vCPUs (AMD EPYC, Intel Xeon).", "a search for resting places and paths, by the learned potential PET-MAD-S 1.6 (72 atoms): 133 s on 8 vCPUs (AMD EPYC).", "r²SCAN+rVV10 climbing elastic band in our DFT code, with a search for lower electronic states at its top (72 atoms): 433 s on 16 vCPUs (Intel Xeon).", "single points in our DFT code, with searches for lower electronic states, by r²SCAN+rVV10, rev-vdW-DF2, RPBE, 4 runs (1 to 72 atoms): 76 to 505 s each on 16 vCPUs (AMD EPYC).", "HSE06+rVV10 single point in our DFT code, started from r²SCAN+rVV10's, with searches for lower electronic states, 3 runs (1 to 72 atoms): 17 to 19 s each on one H100.", "single points in our DFT code, with searches for lower electronic states, by r²SCAN+rVV10 (71 atoms): 58 s on 16 vCPUs (AMD EPYC).", "r²SCAN+rVV10 single points of the free atom in our DFT code, from 2 starts of its spin, with searches for lower electronic states (1 atoms): 123 s on 8 vCPUs (AMD EPYC).", "rev-vdW-DF2 single points of the free atom in our DFT code, from 2 starts of its spin, with searches for lower electronic states (1 atoms): 105 s on 8 vCPUs (Intel Xeon).", "RPBE single points of the free atom in our DFT code, from 2 starts of its spin, with searches for lower electronic states (1 atoms): 50 s on 8 vCPUs (AMD EPYC).", "HSE06+rVV10 single points of the free atom in our DFT code, from 2 starts of its spin, with searches for lower electronic states (1 atoms): 210 s on 8 vCPUs (AMD EPYC).", "HSE06+rVV10 single point in our DFT code, started from r²SCAN+rVV10's, with searches for lower electronic states (71 atoms): 25 s on one H200.", "r²SCAN+rVV10 relaxation of the solid metal in our DFT code (2 atoms): 12 s on 8 vCPUs (AMD EPYC)."]}